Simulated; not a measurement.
{"material": "Al2O3: its faces' surface energies, its particles' shapes, and the sizes at which its phases cross", "method": "Worked out from our plane-wave PAW calculations of free films in VASP 6.6.1, whose r²SCAN+rVV10 structures were searched with the learned potential PET-MAD. The other functionals are single points on those. One-shot HSE06 is HSE06's energy and levels on r²SCAN+rVV10's orbitals, without self-consistency. A face's surface energy is the mean of its film's two sides, from the thickest film over 1.15 nm that kept its phase, and the lowest of its endings and cells, of which a larger bare one has to gain 0.025 J/m². A polar face counts only with ions that cancel most of its bound charge. A film's energy is its crystal's plus twice its lowest face's, and a particle's is its crystal's plus that of its Wulff shape over the listed faces alone. Phases are compared at equal numbers of cations, and a size is the thickness, or the diameter of a sphere, at the α (corundum, R-3c) phase's density. This leaves out edges, surface stress, vibrations, strain, substrates and grain boundaries, and is only rough under about 2 nm. Water's chemical potential is counted from a free molecule's energy at 0 K, and is more negative when it's hotter or drier. 54 of the 54 planned films had ended, and a face isn't listed if all its films left their phase or lost their gap, or if it's polar and none has such ions. A film that is held by symmetry leaves its phase when let go. A method that lacks any face gives no crossing.", "known_errors": ["r²SCAN+rVV10's bare surface energies, as means over Wulff shapes, against 17 measured on oxides, nearly all by calorimetry on powders: 28% off on average (our mark is 25%), and 7 are too large in size; the changes between them are 79% off (mark 50%), and 37 of 49 go the right way. This missed our marks. The measurements disagree too: monoclinic ZrO2 has 3.45 J/m² by its heat of solution (Radha et al., 2009), and 1.93 by that of adsorbing water (Drazin and Castro, 2015).", "r²SCAN+rVV10's shifts of the outer atoms, against 18 from diffraction on TiO2, Al2O3, MgO and ZnO: 64% off on average (our mark is 40%), and 12 are too large in size; 16 of 18 have the right sign. This missed our marks.", "r²SCAN+rVV10's adsorption energies of water, with no vibrations, against 10 heats measured on oxides' powders: 39% off on average (our mark is 25%), and 10 are too large in size; the changes between them are 59% off (mark 50%), and 26 of 33 go the right way. This missed our marks.", "r²SCAN+rVV10's adsorption energies of water and ammonia, with no vibrations, against 6 from thermal desorption off single faces of TiO2 and MgO: 24% off on average (our mark is 25%), and 5 are too large in size; the changes between them are 40% off (mark 50%), and 6 of 6 go the right way. This met our marks.", "r²SCAN+rVV10's surface energies with water, against 7 measured on powders: 62% off on average (our mark is 25%), and 0 are too large in size; the changes between them are 92% off (mark 50%), and 13 of 17 go the right way. This missed our marks.", "r²SCAN+rVV10's crossing sizes for bare spheres, from each phase's mean surface energy and with no allowance for its own shape or density, against the 3 under which HfO2 and ZrO2 are found tetragonal and TiO2 as anatase: HfO2 0.5 nm against 3.7 nm; ZrO2 has the same phase lower at every size, against 24 nm; TiO2 has the same phase lower at every size, against 13 nm (our mark is twofold). This missed our marks.", "A search with twice the effort, from another seed, found a lower form, by over 0.02 J/m², in 0 of 40 bare films that keep their phase. The largest gain was 0.00 J/m², or 0% of their mean surface energy.", "The records give the forms so found, but a film with no such start may have missed as much.", "In PBEsol, Quantum ESPRESSO's energies for each area differ from VASP's by 1.1% on average, in 82 of our bare films.", "On average over the 27 of our bare Al2O3 films that had both, one-shot HSE06 differs from self-consistent HSE06 by 0.2% in the energy for each area, +0.06 eV (+0.8%) in the ionisation energy and -0.01 eV (-0.2%) in the gap.", "A search with twice the effort, from another seed, found a lower form, by over 0.02 J/m², in 3 of 34 films with an ending or moved ions that keep their phase. The largest gain was 0.09 J/m², or 8% of their mean surface energy.", "The records give the forms so found, but a film with no such start may have missed as much."], "crystals": {"α (corundum, R-3c)": {"energy_over_α (corundum, R-3c)_meV_per_cation": {"r²SCAN+rVV10": 0.0, "r²SCAN": 0.0, "PBEsol": 0.0, "LDA": 0.0, "one-shot HSE06": 0.0}, "r²SCAN+rVV10_volume_per_cation_A3": 21.1}, "θ (C2/m)": {"energy_over_α (corundum, R-3c)_meV_per_cation": {"r²SCAN+rVV10": 76.9, "r²SCAN": 54.6, "PBEsol": 94.7, "LDA": 127.8, "one-shot HSE06": 45.1}, "r²SCAN+rVV10_volume_per_cation_A3": 23.25}}, "bare": {"r²SCAN+rVV10_faces": {"α (corundum, R-3c)": {"(11-20)": {"J_per_m2": 2.53, "layers": 10, "percent_of_the_particle's_area": 16}, "(0001)": {"J_per_m2": 2.15, "layers": 12, "percent_of_the_particle's_area": 17}, "(01-12)": {"J_per_m2": 2.19, "layers": 14, "percent_of_the_particle's_area": 57}, "(10-10)": {"J_per_m2": 2.66, "layers": 13, "percent_of_the_particle's_area": 10}}, "θ (C2/m)": {"(100)": {"J_per_m2": 1.0, "layers": 8, "percent_of_the_particle's_area": 44}, "(001)": {"J_per_m2": 1.96, "layers": 8, "percent_of_the_particle's_area": 15}, "(-201)": {"J_per_m2": 1.63, "layers": 10, "percent_of_the_particle's_area": 18}, "(010)": {"J_per_m2": 2.14, "layers": 12, "percent_of_the_particle's_area": 24}}}, "against_the_α (corundum, R-3c)_phase": {"θ (C2/m)": {"films": {"r²SCAN+rVV10": "lower under 3.9 nm", "r²SCAN": "lower under 5.4 nm", "PBEsol": "lower under 3.1 nm", "LDA": "lower under 2.3 nm"}, "particles": {"r²SCAN+rVV10": "lower under 4.8 nm", "r²SCAN": "lower under 7.1 nm", "PBEsol": "lower under 4.1 nm", "LDA": "lower under 2.8 nm"}}}}, "with water at a chemical potential of −1.5 eV": {"r²SCAN+rVV10_faces": {"α (corundum, R-3c)": {"(11-20)": {"J_per_m2": 1.91, "layers": 6, "H2O_per_nm2": 5.6, "percent_of_the_particle's_area": 14}, "(0001)": {"J_per_m2": 1.93, "layers": 8, "H2O_per_nm2": 5.1, "percent_of_the_particle's_area": 11}, "(01-12)": {"J_per_m2": 1.68, "layers": 8, "H2O_per_nm2": 4.1, "percent_of_the_particle's_area": 61}, "(10-10)": {"J_per_m2": 1.96, "layers": 12, "H2O_per_nm2": 9.7, "percent_of_the_particle's_area": 13, "grooved_or_stepped": true}}, "θ (C2/m)": {"(100)": {"J_per_m2": 1.0, "layers": 8, "H2O_per_nm2": 0.0, "percent_of_the_particle's_area": 33}, "(001)": {"J_per_m2": 1.21, "layers": 6, "H2O_per_nm2": 5.9, "percent_of_the_particle's_area": 24, "cell": "2×1"}, "(-201)": {"J_per_m2": 1.16, "layers": 6, "H2O_per_nm2": 4.9, "percent_of_the_particle's_area": 19, "cell": "2×1"}, "(010)": {"J_per_m2": 1.73, "layers": 10, "H2O_per_nm2": 4.7, "percent_of_the_particle's_area": 24, "grooved_or_stepped": true}}}, "against_the_α (corundum, R-3c)_phase": {"θ (C2/m)": {"films": {"r²SCAN+rVV10": "lower under 2.4 nm", "r²SCAN": "lower under 3.6 nm", "PBEsol": "lower under 2 nm", "LDA": "lower under 0.56 nm"}, "particles": {"r²SCAN+rVV10": "lower under 3.5 nm", "r²SCAN": "lower under 5.6 nm", "PBEsol": "lower under 3.1 nm", "LDA": "lower under 0.54 nm"}}}}, "with water at a chemical potential of −1.0 eV": {"r²SCAN+rVV10_faces": {"α (corundum, R-3c)": {"(11-20)": {"J_per_m2": 1.31, "layers": 6, "H2O_per_nm2": 11.3, "percent_of_the_particle's_area": 2}, "(0001)": {"J_per_m2": 1.4, "layers": 8, "H2O_per_nm2": 10.2, "percent_of_the_particle's_area": 6}, "(01-12)": {"J_per_m2": 1.05, "layers": 8, "H2O_per_nm2": 8.2, "percent_of_the_particle's_area": 69}, "(10-10)": {"J_per_m2": 1.18, "layers": 12, "H2O_per_nm2": 9.7, "percent_of_the_particle's_area": 23, "grooved_or_stepped": true}}, "θ (C2/m)": {"(100)": {"J_per_m2": 0.86, "layers": 6, "H2O_per_nm2": 6.1, "percent_of_the_particle's_area": 23, "cell": "2×1"}, "(001)": {"J_per_m2": 0.74, "layers": 6, "H2O_per_nm2": 5.9, "percent_of_the_particle's_area": 28, "cell": "2×1"}, "(-201)": {"J_per_m2": 0.75, "layers": 6, "H2O_per_nm2": 9.7, "percent_of_the_particle's_area": 23, "cell": "2×1"}, "(010)": {"J_per_m2": 1.12, "layers": 10, "H2O_per_nm2": 9.4, "percent_of_the_particle's_area": 26, "grooved_or_stepped": true}}}, "against_the_α (corundum, R-3c)_phase": {"θ (C2/m)": {"films": {"r²SCAN+rVV10": "lower under 1.1 nm", "r²SCAN": "lower under 1.7 nm", "PBEsol": "lower under 0.67 nm", "LDA": "lower at no size over 0.5 nm"}, "particles": {"r²SCAN+rVV10": "lower under 1.4 nm", "r²SCAN": "lower under 2.5 nm", "PBEsol": "lower under 0.77 nm", "LDA": "lower at no size over 0.5 nm"}}}}}